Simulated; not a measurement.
{"film": "amorphous Ga–Zn oxide (Ga:Zn = 1:5)", "defect": "one Cl in place of an O", "series": "Cl atoms in place of O in amorphous Ga–Zn oxide (Ga:Zn = 1:5), from site to site", "method": "Plane-wave PAW DFT in our DFT code, at the one k-point (¼, ¼, ¼) and at the film's own fixed lattice. r²SCAN found the structures, with the middle of a smooth cutoff at 330 eV in the searches and then at 540 eV. HSE06, DD-PBE0 and HISS are single points at those structures, at 510 eV. DD-PBE0 has 1/ε∞ = 0.288 of exact exchange, by the film's calculated ε∞, and HISS is a double range-separated hybrid. An even number of electrons was relaxed without spin, and then tested for a lower magnetic state in r²SCAN, but not in the hybrids. \"HSE06, relaxed\" is no single point, but has each structure converged again in HSE06. At each charge DFT relaxed starting structures about the site. Where a first round of those gave a form of the wanted sort, with an even number of electrons, a learned potential proposed more. The lowest form of that sort was taken, which needn't be the lowest in the cell. Where hops were searched, it then settled, step by step, into any lower minimum that it reaches with its charge kept, either over less than 0.2 eV or, if that minimum is no hop away, by a way no higher than its lowest hop. The film wasn't annealed about it. At +1 it's the ion Cl⁻ at the chosen O's site, or within 2.5 Å of it. At −1, r²SCAN searched for a form that traps two further electrons on metals, of which one lies within 4.2 Å of that site or of the ion. Where there is none, or the level (+1/−1) lies over the conduction edge, it's a shallow donor as far as this search shows, and any such trap is at most metastable. Its starts had the ion at or beside its site, so that form and level are for an ion that has had no time to diffuse away. Parting into a neutral vacancy and a distant ion is often lower, and is estimated apart, where both were calculated. That adds the vacancy's formation energy to that of the added ion that is its cell's lowest in r²SCAN, with no interaction or barrier. Charge 0 wasn't searched, since all three traps of one electron that we tested gave it to the band in a larger cell. A formation energy has the Fermi level at the same method's conduction edge, counts Cl from ½Cl₂ and O from ½O₂ at rest, and has Kumagai and Oba's correction for a charge's images. A level (q/q′) is the Fermi level at which those charges' lowest forms tie. Unless they say otherwise, levels are counted from the same method's conduction edge in the perfect cell, with its atoms at rest, so a positive one is in the band. The valence edge is that cell's highest filled level, and a level under it means that the holes would rather be in the band. Two charges' forms may lie at different places, and what is calculated from both then includes the energy of that move. The edges are from a 2×2×2 mesh through Γ. Electrons that spread over more than a quarter of the atoms are the band's, and give no value. Atoms' charges and spins, lengths and harmonic wavenumbers are r²SCAN's, the last with all but the defect's own atoms held. A free energy adds the ideal gases, those atoms' modes and an O₂'s spin states, less the chosen O's three modes for each O of the film that those atoms include or replace, and no other change in the film's vibrations or edges. To see whether the glass itself had relaxed, each of r²SCAN's forms was undone and relaxed, which can miss a gain. A form one hop away wasn't, and may include one. It's the end of a hop that was recorded, and others may end lower. In, Ga and Zn count as bonded to O, F or N within 2.65, 2.35 and 2.5 Å, and to Cl within 0.35 more. Two anions are bonded within 2.1 Å, or 2.3 with Cl. A metal's count of O leaves out an added O₂. Its bond to O is broken or made if it passes that length by 0.15 Å on both sides. Coordinates are in Å from the middle of the defect's anions, or from the O that has most of a lone hole, as are a form's distances to the chosen site and to other forms. The film's change leaves out any atom that is added or taken out, with its bonds.", "film's_making": "The film is modelled by 7 cubic, periodic and stoichiometric cells of 150 atoms, with no surface and no hydrogen of their own. A learned potential cooled each from a melt, at 30 K/ps from 1,900 to 700 K, at no pressure. Most compositions were cooled more slowly, but those like this one then tend to crystallise. 1 more of this film's cells was dropped for beginning to crystallise. r²SCAN relaxed the cells to zero pressure, though a cube keeps a shear stress of about 1 GPa, and aged them: it put a vacancy (neutral, and +2) or a proton at each O, or a hydride beside each metal atom, relaxed, undid that and relaxed again, and kept any form that was over 0.04 eV lower with no O–O or metal–metal bond. A wider search can still find lower ones. A sputtered or ALD film isn't made so, and its structure may differ.", "known_errors": "At 30 sites of ten such defects in three compositions, r²SCAN's search was repeated with up to twice the starts and other random shakes. Of their 55 forms, 51 kept their energy within 0.05 eV. The other four differed by 0.3 to 0.5 eV (20 to 35% of r²SCAN's mean gap), two each way, so a search can miss a lower form. The two that fell were among the five traps beside F or Cl, so the level (+1/−1) may well be too high, there by 0.15 eV. In cells four times as large, relaxed again in r²SCAN at the lower cutoff and with no new search, 55 formation energies moved by 0.13 eV, and 39 levels by 0.12 (root mean squares; both about 9% of that gap). Those of charged added O, of two holes and of two trapped electrons moved by up to 0.5. At the same structures, 16 r²SCAN levels differed in VASP by 0.04 eV, and 47 formation energies by 0.08 (root mean squares; 3 and 6% of that gap). At 15 sites this defect's formation energy at +1 was higher there, by 0.13 eV (9%) on average, for a reason that we haven't traced. From each method's conduction edge, 27 two-electron levels of added O, and of N, F or Cl in an O's place, lay on average 0.60 eV higher in r²SCAN than in the RPA with G₀W₀'s edge, and 0.42 higher in HSE06 (20 and 14% of G₀W₀'s gap). DD-PBE0's and HISS's differed from the RPA's by 2 and 4% of it (root mean squares).", "lab_check": "No energy or level of this defect in an amorphous film was compared with a measurement, so those and their trends with composition are unchecked. In crystals, the enthalpies of making ZnCl₂, GaCl₃ and InCl₃ from their metals' oxides and Cl₂, with O₂ given off, were compared with measured ones, at 298 K and with r²SCAN's harmonic modes. HSE06's were 0.06 eV off for each Cl (a root mean square; 25% of these small enthalpies), within our bar of 0.2 eV, r²SCAN's 28%, DD-PBE0's 24% and HISS's 9%. HSE06's changes between metals were off by 12% of the measured changes, within our bar of 50%. None has dispersion, which would lower these open crystals, so errors may cancel there. HSE06's gap of amorphous InGaZnO₄ is 21% under measured ones, and DD-PBE0's and HISS's are 8 to 9% over.", "cell": {"atoms": "Ga12 Zn60 O78", "side_Å": 12.43, "film's_density_g/cm³": 5.27}, "site": "cell 2, site 108 (Zn4), an O that was chosen at random, apart from its cell's others", "that_O_in_the_perfect_film": {"its_metals_(and_how_many_O_each_has)": "Zn at 1.82 Å (3 O), Zn at 2.05 Å (4 O), Zn at 2.12 Å (4 O), Zn at 2.18 Å (4 O)", "Bader_charge_e": -1.25, "electron's_potential_energy_over_the_mean_at_O_eV": -0.17, "atoms_within_3.5_Å_of_it_xyz": "O 0.00 0.00 0.00; Zn 1.75 0.50 0.18; Zn -0.83 -1.71 -0.77; Zn -0.38 0.89 -1.89; Zn -0.44 -1.00 1.89; O -1.84 -1.98 0.90; O -1.45 -0.80 -2.37; O 1.04 -2.22 2.26; O 2.82 0.20 1.76; O 0.32 -3.24 -0.89; O 1.23 0.72 -3.09; O -3.44 0.39 -0.47"}, "cell's_gap_eV": {"r²SCAN": 1.29, "HSE06": 2.49, "DD-PBE0": 3.56, "HISS": 3.38, "HSE06, relaxed": 2.52}, "calculated_static_permittivity_in_the_correction": 11.1, "charges": [{"charge": "+1", "starting_structures": "26", "it_is": "a chloride ion", "its_anions": [{"atom": "Cl", "its_metals_(and_how_many_O_each_has)": "Zn at 2.45 Å (3 O), Zn at 2.49 Å (3 O), Zn at 2.54 Å (3 O)", "Bader_charge_e": -0.66}], "from_the_chosen_site_Å": 0.4, "film's_change": {"furthest_move": "Zn by 2.51 Å", "move_over_0.5_Å": "2 Zn and 1 O", "bonds_broken": "6 Zn–O", "bonds_made": "7 Zn–O"}, "atoms_within_3.5_Å_xyz": "Cl 0.00 0.00 0.00; Zn -1.03 -2.03 -0.89; Zn -0.53 0.69 -2.34; Zn -0.66 -1.48 1.95; O -1.56 -1.07 -2.51; O -2.02 -2.28 0.76; O 2.73 -0.24 1.74; Zn 2.55 -0.24 -2.19; O 0.53 2.09 2.73", "its_own_atoms'_wavenumbers_cm⁻¹": [202, 174, 85], "formation_energy_eV": {"r²SCAN": 0.01, "HSE06": 0.4, "DD-PBE0": 0.81, "HISS": 0.73, "HSE06, relaxed": 0.41}, "of_which_the_images'_correction_in_r²SCAN_eV": 0.04, "to_add_for_a_free_energy_eV": {"against": "1 bar of Cl₂ and 0.2 bar of O₂", "100 °C": -0.06}}, {"charge": "−1", "starting_structures": "40, of which 18 shared their charge with a band, or had no bond to hold it", "it_is": "a chloride ion, with two electrons trapped near it", "its_anions": [{"atom": "Cl", "its_metals_(and_how_many_O_each_has)": "Zn at 2.36 Å (2 O), Zn at 2.44 Å (3 O), Zn at 2.55 Å (3 O), Zn at 2.59 Å (3 O)", "Bader_charge_e": -0.67}], "trapped_electrons": {"of_the_highest_filled_level": "Zn with 2 O has 19% (and gains 0.48 e), Zn with 3 O has 19% (and gains 0.42 e), Zn with 3 O has 5% (and gains 0.07 e)", "closest_of_those_metals": "Zn–Zn at 2.38 Å, against 3.48 in the perfect film"}, "from_the_chosen_site_Å": 0.37, "film's_change": {"furthest_move": "O by 1.22 Å", "move_over_0.5_Å": "1 O and 1 Zn", "bonds_broken": "1 Zn–O"}, "atoms_within_3.5_Å_xyz": "Cl 0.00 0.00 0.00; Zn 2.01 1.16 0.40; Zn -0.81 -2.10 -0.96; Zn -0.41 -1.53 1.99; Zn -0.36 0.70 -2.47; O -1.69 -2.37 0.76; O -1.30 -1.08 -2.55; O -3.25 0.04 -0.59; O 3.03 0.02 1.67", "its_own_atoms'_wavenumbers_cm⁻¹": [251, 157, 103], "trapped_electrons'_Kohn–Sham_level_from_the_conduction_edge_eV": {"r²SCAN": 0.32, "HSE06": -0.12, "DD-PBE0": -0.98, "HISS": -0.45, "HSE06, relaxed": -0.24}, "formation_energy_eV": {"r²SCAN": 1.78, "HSE06": 1.75, "DD-PBE0": 1.33, "HISS": 1.6, "HSE06, relaxed": 1.72}, "of_which_the_images'_correction_in_r²SCAN_eV": 0.12, "to_add_for_a_free_energy_eV": {"against": "1 bar of Cl₂ and 0.2 bar of O₂", "100 °C": -0.05}}], "between_the_charges'_forms_in_r²SCAN_Å": {"+1 and −1": 0.4}, "levels_from_the_conduction_edge_eV": {"(+1/−1)": {"r²SCAN": 0.89, "HSE06": 0.68, "DD-PBE0": 0.26, "HISS": 0.44, "HSE06, relaxed": 0.66}}, "stablest_of_these_charges_at_the_conduction_edge,_before_any_hop": {"r²SCAN": "+1", "HSE06": "+1", "DD-PBE0": "+1", "HISS": "+1", "HSE06, relaxed": "+1"}, "those_methods_agree_on_it": true, "formation_energy_of_this_site's_bare_vacancy,_before_any_settling_elsewhere,_by_charge_eV": {"+2": {"r²SCAN": 3.23, "HSE06": 3.67, "DD-PBE0": 4.6, "HISS": 4.61, "HSE06, relaxed": 3.69}, "0": {"r²SCAN": 3.29, "HSE06": 3.16, "DD-PBE0": 3.24, "HISS": 3.59, "HSE06, relaxed": 3.15}}, "energy_of_filling_it_from_½Cl₂,_with_electrons_at_the_conduction_edge_eV": {"from charge 0 to +1": {"r²SCAN": -3.28, "HSE06": -2.76, "DD-PBE0": -2.43, "HISS": -2.86, "HSE06, relaxed": -2.74}, "from charge +2 to +1": {"r²SCAN": -3.22, "HSE06": -3.27, "DD-PBE0": -3.79, "HISS": -3.88, "HSE06, relaxed": -3.28}}, "if_it_parts_into_that_vacancy_and_a_distant_ion": {"added_ions_compared_in_this_cell": 1, "formation_energy_of_the_lowest_at_−1_eV": {"r²SCAN": -1.87, "HSE06": -1.87, "DD-PBE0": -2.4, "HISS": -2.46, "HSE06, relaxed": -1.88}, "its_sum_with_the_neutral_vacancy's_eV": {"r²SCAN": 1.42, "HSE06": 1.29, "DD-PBE0": 0.84, "HISS": 1.13, "HSE06, relaxed": 1.27}, "that_sum_over_the_searched_form_at_−1_eV": {"r²SCAN": -0.37, "HSE06": -0.46, "DD-PBE0": -0.5, "HISS": -0.47, "HSE06, relaxed": -0.46}, "level_(+1/−1)_with_that_sum,_from_the_conduction_edge_eV": {"r²SCAN": 0.71, "HSE06": 0.44, "DD-PBE0": 0.01, "HISS": 0.2, "HSE06, relaxed": 0.43}}, "notes": ["At charge +1, this is the form into which it settled while its hops were searched, 0.80 eV under the first search's lowest in r²SCAN. ", "At charge +1, the film doesn't go back once the defect is undone, but in r²SCAN stays 0.08 eV over where it began.", "At charge −1, in r²SCAN, HSE06 and relaxed HSE06, the highest filled level lies over the conduction edge or within 0.3 eV of it, so in a larger cell the band may take its electrons.", "In r²SCAN, HSE06, DD-PBE0, HISS and relaxed HSE06 it's a shallow donor here, unless the ion can leave its site behind, and this form at −1 is at most metastable."], "note_on_the_runs": "A run of rough relaxations has up to four, with the time of all and the steps of the longest.", "run_times": ["rough r²SCAN relaxations of a search, in our DFT code, 30 runs (150 atoms): 48 to 962 s each on 4 vCPUs (AMD EPYC, AMD EPYC 9755, Intel Xeon).", "relaxations with a learned potential, and not DFT (150 atoms): 4 s on one shared H100.", "r²SCAN relaxation and single point, in our DFT code, 7 runs (150 atoms): 132 to 520 s each on 8 vCPUs (AMD EPYC, Intel Xeon).", "single points in HSE06, DD-PBE0, HISS, with the search for lower states, in our DFT code, 4 runs (150 atoms): 37 to 42 s each on one H100.", "HSE06 relaxation and single point, in our DFT code, 4 runs (150 atoms): 20 to 22 s each on one H100.", "r²SCAN force constants by finite differences, in our DFT code, 4 runs (150 atoms): 140 to 489 s each on 8 vCPUs (AMD EPYC, Intel Xeon).", "the molecule Cl₂ in each method, with its modes, in our DFT code (2 atoms): 319 s on 8 vCPUs (Intel Xeon).", "the molecule O₂ in each method, in our DFT code (2 atoms): 270 s on 8 vCPUs (AMD EPYC).", "single points in r²SCAN, HSE06, DD-PBE0, HISS, with the search for lower states, in our DFT code (150 atoms): 101 s on one H100.", "single points in HSE06, with the search for lower states, in our DFT code (150 atoms): 35 s on one H100."]}